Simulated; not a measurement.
{"formula": "Sr2MnPt4Sb3", "space_group": "P-4m2", "property": "altermagnetism and spin splitting", "method": {"name": "r²SCAN", "program": "dft", "known_error": "Its classing of a given order agreed with a second analysis for all 137 antiferromagnets in our tests, so it is as sure as the calculated order and structure."}, "notes": ["In the calculated order, spins are opposed in all of the Mn–Mn pairs at 4.60 Å and in none at 6.51 Å. The real crystal's pattern can be another.", "The values leave out spin–orbit coupling.", "The remaining notes are on the crystal's structure and ground state.", "r²SCAN can give a metal moments that are too large, or that the real one lacks, and can choose the wrong order."], "values": {"is_altermagnet": false, "largest_spin_moment_within_a_sphere_μB": 4.15}, "structure": {"cell": {"a": 4.604, "c": 10.613}, "sites": [["Sr", "2g", 0, 0.5, 0.2549], ["Mn", "1a", 0, 0, 0], ["Pt", "1c", 0.5, 0.5, 0.5], ["Pt", "1d", 0, 0, 0.5], ["Pt", "2g", 0, 0.5, 0.8778], ["Sb", "1b", 0.5, 0.5, 0], ["Sb", "2g", 0, 0.5, 0.6299]], "relaxed_in": "r²SCAN", "starting_structure": "a calculated one from the Alexandria database"}, "ground_state": {"method": "r²SCAN", "program": "dft", "energy_above_hull_meV_per_atom": 44, "magnetic_order": "antiferromagnetic"}, "notes_on_the_results": {"notes": ["It isn't an altermagnet, since a translation takes one spin's atoms to the other's, which makes the two spins' bands the same at every k-point. None of the orders that were searched is one."]}}